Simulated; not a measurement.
{"pair": "Li–Mn", "atomic_numbers": [3, 25], "series": ["Short-range repulsion between Li and another atom", "Short-range repulsion between Mn and another atom"], "about": "The energy of two neutral atoms as they're pushed together, over that of the separate atoms in the same method. It sets how an ion scatters and slows in plasma etching, sputtering and implantation. Each value is that of the lowest electronic state found with the nuclei at rest. A real collision can be too fast to stay in that state, and can eject electrons, and in a solid the neighbours change the last few eV.", "method": "All-electron calculations in PySCF, spin-unrestricted, with scalar relativity (spin-free X2C), Gaussian nuclei, density fitting and no spin–orbit coupling. The basis is Dyall's uncontracted all-electron triple-zeta one, to which we added even-tempered diffuse functions, and d and f functions in its gaps. It has no counterpoise correction. Of the functionals, r²SCAN is the main one, and only ωB97M-V has a term for dispersion.", "search": "At each distance r²SCAN searched the spins and the numbers of filled σ, π, δ and φ orbitals, in the like double-zeta basis, with real orbitals and the symmetry C2v. It moved one electron at a time, tried the neighbouring distances' configurations and orbitals, and tried opposite spins on the two atoms. The other methods ranked up to twelve of its configurations within 2 eV of its lowest, in that basis. Its own lowest few and each of theirs were then run in the triple-zeta basis, where each method gives its lowest. They all start from r²SCAN's orbitals, so they can miss a state that it puts higher or lacks, as where Hartree–Fock would part the two spins further, or slide into another of the same symmetry. No solution's stability was tested, so one may be a saddle point, and too high. For each free atom, up to eight within 2 eV were run in every method. A d-block atom was also run from every high-spin filling of its s and d orbitals, and of their hybrids. Under about 100 eV, Hartree–Fock then made a like search of its own for the pair, and gives the lower of its two results. MP2 and CCSD(T) weren't run on that search's states.", "correlated_methods": "CCSD(T) is unrestricted MP2 in the triple-zeta basis, plus the difference between CCSD(T) and MP2 in the double-zeta one, without its highest empty orbitals. For the pair it's the lowest over the configurations that are lowest in r²SCAN, ωB97M-V or MP2. A run with an amplitude over 0.6 has broken down, and isn't counted, for the pair or for an atom. CCSD(T) also needs the same Hartree–Fock determinant in both bases. So under 100 eV it isn't given where a jump in the difference between their MP2 correlation energies suggests otherwise, as at about 0.2% of points. MP2 and CCSD(T) correlate all 28 electrons.", "formulas": "ZBL, Kr–C and Molière aren't calculations of this pair. They're the general screened Coulomb formulas that simulators of sputtering and implantation use, with the last two on Firsov's screening length, as in SDTrimSP's manual (Mutzke et al., report IPP 2019-02).", "numerical_checks": "A sample of 89 pairs was searched again, about twice as widely. Atoms with open d shells are the hardest to search, and there is one such atom in 39 of those pairs, and two in 14. Of the sample's 1845 distances, the second search was over 0.05 eV lower at 5 (at worst by 0.08 eV, for Mg–La at 2.2 Å, or 4% of its energy of 2.11 eV), and the first at 4 (at worst by 0.12 eV, for Br–Zr at 2 Å, or 7.1% of its energy of -1.67 eV). At 24 test geometries of 12 pairs, a much finer grid, exact integrals on the same density, and dropping fewer nearly dependent functions each moved r²SCAN's repulsion by at most 0.004 eV, and at most 0.7%.", "lab_check": "This sort of pair hasn't been checked against measurements, which we have only for pairs of noble gases. Pairs of noble gases missed our check against 26 curves of 14 pairs, which were fitted to the scattering of fast beams between 1954 and 1974, and mostly come from one review (Leonas, Sov. Phys. Usp. 15, 266 (1973)). At the middles of those curves, from 0.4 to 78 eV, r²SCAN's closest approach is off by a mean 5.4% (the mark was 5%, the signed mean is +3.7% and the worst 13%), CCSD(T)'s by 5.4% and the ZBL formula's by 9.7%. In its changes between pairs, of a mean 0.61 Å, r²SCAN is off by 21% (the mark was a third), with the right sign in 219 of the 222 over 0.1 Å.", "doubts": ["Some of these results are doubtful; see the notes after them."], "free_atoms_in_r²SCAN": {"Li": {"spin": 1, "highest_filled_level_eV": -3.26}, "Mn": {"spin": 5, "highest_filled_level_eV": -4.55}}, "energies_eV": [{"distance_Å": 0.07, "r²SCAN": 9427.5, "LDA": 9423.9, "PBE0": 9427.4, "ωB97M-V": 9428.8, "Hartree–Fock": 9435.7, "MP2": 9426.7, "CCSD(T)": 9428.9, "ZBL": 9359.8, "Kr–C": 9609.3, "Molière": 9143.2}, {"distance_Å": 0.1, "r²SCAN": 5561.5, "LDA": 5557.5, "PBE0": 5561.3, "ωB97M-V": 5562.4, "Hartree–Fock": 5569.3, "MP2": 5560.4, "CCSD(T)": 5562.6, "ZBL": 5507.5, "Kr–C": 5661.9, "Molière": 5402.9}, {"distance_Å": 0.125, "r²SCAN": 3913.2, "LDA": 3908.7, "PBE0": 3912.7, "ωB97M-V": 3913.7, "Hartree–Fock": 3919.4, "MP2": 3912.3, "CCSD(T)": 3913.9, "ZBL": 3854.2, "Kr–C": 3967.3, "Molière": 3793.5}, {"distance_Å": 0.15, "r²SCAN": 2892.6, "LDA": 2887.7, "PBE0": 2891.9, "ωB97M-V": 2892.9, "Hartree–Fock": 2898.7, "MP2": 2892.3, "CCSD(T)": 2893.3, "ZBL": 2830.2, "Kr–C": 2920.4, "Molière": 2796.4}, {"distance_Å": 0.2, "r²SCAN": 1714.6, "LDA": 1710.1, "PBE0": 1714.1, "ωB97M-V": 1714.9, "Hartree–Fock": 1720.4, "MP2": 1714.6, "CCSD(T)": 1715.4, "ZBL": 1674.5, "Kr–C": 1743.8, "Molière": 1675.3}, {"distance_Å": 0.25, "r²SCAN": 1076.7, "LDA": 1073.0, "PBE0": 1076.4, "ωB97M-V": 1076.9, "Hartree–Fock": 1081.8, "MP2": 1076.5, "CCSD(T)": 1077.2, "ZBL": 1073.5, "Kr–C": 1133.2, "Molière": 1096.7}, {"distance_Å": 0.3, "r²SCAN": 704.1, "LDA": 700.8, "PBE0": 703.8, "ωB97M-V": 704.2, "Hartree–Fock": 708.6, "MP2": 703.7, "CCSD(T)": 704.3, "ZBL": 725.7, "Kr–C": 778.1, "Molière": 763.1}, {"distance_Å": 0.35, "r²SCAN": 478.0, "LDA": 474.8, "PBE0": 477.7, "ωB97M-V": 478.0, "Hartree–Fock": 482.3, "MP2": 477.5, "CCSD(T)": 478.1, "ZBL": 509.9, "Kr–C": 555.4, "Molière": 555.2}, {"distance_Å": 0.4, "r²SCAN": 336.4, "LDA": 333.2, "PBE0": 336.1, "ωB97M-V": 336.4, "Hartree–Fock": 340.7, "MP2": 335.9, "CCSD(T)": 336.6, "ZBL": 369.2, "Kr–C": 408.0, "Molière": 417.6}, {"distance_Å": 0.45, "r²SCAN": 244.6, "LDA": 241.5, "PBE0": 244.4, "ωB97M-V": 244.8, "Hartree–Fock": 249.2, "MP2": 244.3, "CCSD(T)": 245.0, "ZBL": 273.9, "Kr–C": 306.5, "Molière": 322.3}, {"distance_Å": 0.5, "r²SCAN": 183.0, "LDA": 179.9, "PBE0": 182.8, "ωB97M-V": 183.2, "Hartree–Fock": 188.0, "MP2": 182.9, "CCSD(T)": 183.6, "ZBL": 207.3, "Kr–C": 234.4, "Molière": 253.8}, {"distance_Å": 0.6, "r²SCAN": 108.1, "LDA": 105.1, "PBE0": 108.1, "ωB97M-V": 108.5, "Hartree–Fock": 113.8, "MP2": 108.4, "CCSD(T)": 109.2, "ZBL": 124.6, "Kr–C": 143.2, "Molière": 164.2}, {"distance_Å": 0.7, "r²SCAN": 65.51, "LDA": 62.71, "PBE0": 65.64, "ωB97M-V": 65.83, "Hartree–Fock": 71.3, "MP2": 65.89, "CCSD(T)": 66.66, "ZBL": 78.76, "Kr–C": 91.61, "Molière": 110.6}, {"distance_Å": 0.8, "r²SCAN": 39.81, "LDA": 37.22, "PBE0": 39.98, "ωB97M-V": 40.05, "Hartree–Fock": 45.39, "MP2": 40.19, "CCSD(T)": 40.84, "ZBL": 51.7, "Kr–C": 60.7, "Molière": 76.57}, {"distance_Å": 0.9, "r²SCAN": 24.53, "LDA": 22.1, "PBE0": 24.73, "ωB97M-V": 24.71, "Hartree–Fock": 29.88, "MP2": 24.94, "CCSD(T)": 25.42, "ZBL": 34.95, "Kr–C": 41.39, "Molière": 53.99}, {"distance_Å": 1.0, "r²SCAN": 15.72, "LDA": 13.4, "PBE0": 15.91, "ωB97M-V": 15.84, "Hartree–Fock": 20.87, "MP2": 16.17, "CCSD(T)": 16.47, "ZBL": 24.18, "Kr–C": 28.89, "Molière": 38.61}, {"distance_Å": 1.1, "r²SCAN": 10.65, "LDA": 8.513, "PBE0": 10.9, "ωB97M-V": 10.79, "Hartree–Fock": 15.01, "MP2": 11.23, "CCSD(T)": 11.37, "ZBL": 17.05, "Kr–C": 20.55, "Molière": 27.91}, {"distance_Å": 1.2, "r²SCAN": 7.727, "LDA": 5.814, "PBE0": 8.055, "ωB97M-V": 7.931, "Hartree–Fock": 11.13, "MP2": 7.65, "CCSD(T)": 8.453, "ZBL": 12.22, "Kr–C": 14.84, "Molière": 20.36}, {"distance_Å": 1.3, "r²SCAN": 5.605, "LDA": 4.32, "PBE0": 5.912, "ωB97M-V": 5.966, "Hartree–Fock": 8.511, "MP2": 6.126, "CCSD(T)": 6.424, "ZBL": 8.88, "Kr–C": 10.86, "Molière": 14.95}, {"distance_Å": 1.4, "r²SCAN": 4.078, "LDA": 3.018, "PBE0": 4.378, "ωB97M-V": 4.424, "Hartree–Fock": 6.676, "MP2": 5.803, "CCSD(T)": 4.899, "ZBL": 6.533, "Kr–C": 8.034, "Molière": 11.05}, {"distance_Å": 1.5, "r²SCAN": 2.971, "LDA": 2.04, "PBE0": 3.271, "ωB97M-V": 3.321, "Hartree–Fock": 5.32, "MP2": 4.548, "CCSD(T)": 3.797, "ZBL": 4.86, "Kr–C": 5.994, "Molière": 8.207}, {"distance_Å": 1.6, "r²SCAN": 2.127, "LDA": 1.281, "PBE0": 2.433, "ωB97M-V": 2.498, "Hartree–Fock": 4.273, "MP2": 3.527, "CCSD(T)": 2.96, "ZBL": 3.653, "Kr–C": 4.505, "Molière": 6.123}, {"distance_Å": 1.8, "r²SCAN": 0.961, "LDA": 0.215, "PBE0": 1.276, "ωB97M-V": 1.394, "Hartree–Fock": 2.777, "MP2": 2.167, "CCSD(T)": 1.795, "ZBL": 2.123, "Kr–C": 2.589, "Molière": 3.448}, {"distance_Å": 2.0, "r²SCAN": 0.279, "LDA": -0.386, "PBE0": 0.592, "ωB97M-V": 0.775, "Hartree–Fock": 1.821, "MP2": 1.363, "CCSD(T)": 1.096, "ZBL": 1.276, "Kr–C": 1.515, "Molière": 1.965}, {"distance_Å": 2.2, "r²SCAN": -0.077, "LDA": -0.666, "PBE0": 0.235, "ωB97M-V": 0.478, "Hartree–Fock": 1.006, "MP2": 0.616, "CCSD(T)": 0.476, "ZBL": 0.789, "Kr–C": 0.898, "Molière": 1.132}, {"distance_Å": 2.4, "r²SCAN": -0.22, "LDA": -0.74, "PBE0": -0.022, "ωB97M-V": 0.063, "Hartree–Fock": 0.472, "MP2": 0.186, "CCSD(T)": 0.051, "ZBL": 0.501, "Kr–C": 0.538, "Molière": 0.657}], "closest_approach": {"about": "The turning point of a head-on collision with that energy in the centre-of-mass frame, by interpolating each method's energies.", "values": [{"energy_eV": 1, "distance_Å": {"r²SCAN": 1.791, "LDA": 1.643, "PBE0": 1.867, "ωB97M-V": 1.911, "Hartree–Fock": 2.202, "MP2": 2.089, "CCSD(T)": 2.029, "ZBL": 2.1, "Kr–C": 2.159, "Molière": 2.245}, "formulas'_errors_in_%_of_r²SCAN's_distance": {"ZBL": 17.2, "Kr–C": 20.5, "Molière": 25.3}, "of_the_methods_but_Hartree–Fock": {"spread_in_%_of_r²SCAN's_distance": 24.9, "against_ZBL": "all stop the atoms closer together"}}, {"energy_eV": 3, "distance_Å": {"r²SCAN": 1.497, "LDA": 1.402, "PBE0": 1.53, "ωB97M-V": 1.536, "Hartree–Fock": 1.764, "MP2": 1.665, "CCSD(T)": 1.595, "ZBL": 1.671, "Kr–C": 1.746, "Molière": 1.849}, "formulas'_errors_in_%_of_r²SCAN's_distance": {"ZBL": 11.6, "Kr–C": 16.6, "Molière": 23.5}, "of_the_methods_but_Hartree–Fock": {"spread_in_%_of_r²SCAN's_distance": 17.6, "against_ZBL": "all stop the atoms closer together"}}, {"energy_eV": 10, "distance_Å": {"r²SCAN": 1.118, "LDA": 1.063, "PBE0": 1.127, "ωB97M-V": 1.123, "Hartree–Fock": 1.239, "MP2": 1.129, "CCSD(T)": 1.141, "ZBL": 1.262, "Kr–C": 1.327, "Molière": 1.433}, "formulas'_errors_in_%_of_r²SCAN's_distance": {"ZBL": 12.9, "Kr–C": 18.7, "Molière": 28.2}, "of_the_methods_but_Hartree–Fock": {"spread_in_%_of_r²SCAN's_distance": 7.0, "against_ZBL": "all stop the atoms closer together"}}, {"energy_eV": 30, "distance_Å": {"r²SCAN": 0.858, "LDA": 0.841, "PBE0": 0.859, "ωB97M-V": 0.859, "Hartree–Fock": 0.899, "MP2": 0.86, "CCSD(T)": 0.864, "ZBL": 0.941, "Kr–C": 0.989, "Molière": 1.078}, "formulas'_errors_in_%_of_r²SCAN's_distance": {"ZBL": 9.7, "Kr–C": 15.3, "Molière": 25.6}, "of_the_methods_but_Hartree–Fock": {"spread_in_%_of_r²SCAN's_distance": 2.7, "against_ZBL": "all stop the atoms closer together"}}, {"energy_eV": 100, "distance_Å": {"r²SCAN": 0.615, "LDA": 0.61, "PBE0": 0.615, "ωB97M-V": 0.616, "Hartree–Fock": 0.627, "MP2": 0.616, "CCSD(T)": 0.618, "ZBL": 0.647, "Kr–C": 0.68, "Molière": 0.727}, "formulas'_errors_in_%_of_r²SCAN's_distance": {"ZBL": 5.1, "Kr–C": 10.5, "Molière": 18.1}, "of_the_methods_but_Hartree–Fock": {"spread_in_%_of_r²SCAN's_distance": 1.3, "against_ZBL": "all stop the atoms closer together"}}, {"energy_eV": 300, "distance_Å": {"r²SCAN": 0.4174, "LDA": 0.4158, "PBE0": 0.4173, "ωB97M-V": 0.4175, "Hartree–Fock": 0.4197, "MP2": 0.4172, "CCSD(T)": 0.4176, "ZBL": 0.4343, "Kr–C": 0.4539, "Molière": 0.4646}, "formulas'_errors_in_%_of_r²SCAN's_distance": {"ZBL": 4.1, "Kr–C": 8.7, "Molière": 11.3}, "of_the_methods_but_Hartree–Fock": {"spread_in_%_of_r²SCAN's_distance": 0.4, "against_ZBL": "all stop the atoms closer together"}}, {"energy_eV": 1000, "distance_Å": {"r²SCAN": 0.2584, "LDA": 0.258, "PBE0": 0.2584, "ωB97M-V": 0.2584, "Hartree–Fock": 0.259, "MP2": 0.2584, "CCSD(T)": 0.2585, "ZBL": 0.2586, "Kr–C": 0.266, "Molière": 0.2621}, "formulas'_errors_in_%_of_r²SCAN's_distance": {"ZBL": 0.1, "Kr–C": 2.9, "Molière": 1.4}, "of_the_methods_but_Hartree–Fock": {"spread_in_%_of_r²SCAN's_distance": 0.2, "against_ZBL": "all stop the atoms closer together"}}, {"energy_eV": 3000, "distance_Å": {"r²SCAN": 0.1468, "LDA": 0.1467, "PBE0": 0.1468, "ωB97M-V": 0.1469, "Hartree–Fock": 0.147, "MP2": 0.1468, "CCSD(T)": 0.1469, "ZBL": 0.145, "Kr–C": 0.1477, "Molière": 0.1439}, "formulas'_errors_in_%_of_r²SCAN's_distance": {"ZBL": -1.2, "Kr–C": 0.6, "Molière": -2.0}, "of_the_methods_but_Hartree–Fock": {"spread_in_%_of_r²SCAN's_distance": 0.1, "against_ZBL": "all stop the atoms farther apart"}}]}, "momentum_transfer_cross_section": {"about": "The classical scattering integral of 1 − cos θ over the impact area, at that energy in the centre-of-mass frame, by our own quadrature. A calculated curve counts only where it's positive, so the pair's attraction is left out. The nuclear stopping is the energy that the moving atom loses to one at rest, integrated over the impact area, and so is that area times half its loss in a head-on collision. It's for the elements' mean masses, and leaves out electronic stopping.", "values": [{"energy_eV": 100, "area_Å²": {"r²SCAN": 1.49, "LDA": 1.46, "PBE0": 1.49, "ωB97M-V": 1.49, "Hartree–Fock": 1.57, "MP2": 1.49, "CCSD(T)": 1.5, "ZBL": 1.69, "Kr–C": 1.87, "Molière": 2.19}, "formulas'_errors_in_%_of_r²SCAN's_area": {"ZBL": 13.6, "Kr–C": 25.7, "Molière": 47.3}, "nuclear_stopping": {"Li on Mn": {"energy_in_the_laboratory_eV": 113, "eV_Å²": {"r²SCAN": 33.4, "ZBL": 37.9}}, "Mn on Li": {"energy_in_the_laboratory_eV": 892, "eV_Å²": {"r²SCAN": 264.0, "ZBL": 300.0}}}}, {"energy_eV": 300, "area_Å²": {"r²SCAN": 0.735, "LDA": 0.728, "PBE0": 0.734, "ωB97M-V": 0.735, "Hartree–Fock": 0.749, "MP2": 0.734, "CCSD(T)": 0.736, "ZBL": 0.803, "Kr–C": 0.884, "Molière": 0.971}, "formulas'_errors_in_%_of_r²SCAN's_area": {"ZBL": 9.3, "Kr–C": 20.2, "Molière": 32.2}, "nuclear_stopping": {"Li on Mn": {"energy_in_the_laboratory_eV": 338, "eV_Å²": {"r²SCAN": 49.5, "ZBL": 54.1}}, "Mn on Li": {"energy_in_the_laboratory_eV": 2675, "eV_Å²": {"r²SCAN": 392.0, "ZBL": 428.0}}}}, {"energy_eV": 1000, "area_Å²": {"r²SCAN": 0.298, "LDA": 0.296, "PBE0": 0.297, "ωB97M-V": 0.298, "Hartree–Fock": 0.299, "MP2": 0.297, "CCSD(T)": 0.297, "ZBL": 0.31, "Kr–C": 0.333, "Molière": 0.335}, "formulas'_errors_in_%_of_r²SCAN's_area": {"ZBL": 4.0, "Kr–C": 11.9, "Molière": 12.5}, "nuclear_stopping": {"Li on Mn": {"energy_in_the_laboratory_eV": 1126, "eV_Å²": {"r²SCAN": 66.8, "ZBL": 69.4}}, "Mn on Li": {"energy_in_the_laboratory_eV": 8916, "eV_Å²": {"r²SCAN": 528.0, "ZBL": 550.0}}}}, {"energy_eV": 3000, "area_Å²": {"r²SCAN": 0.111, "LDA": 0.111, "PBE0": 0.111, "ωB97M-V": 0.111, "Hartree–Fock": 0.111, "MP2": 0.111, "CCSD(T)": 0.111, "ZBL": 0.109, "Kr–C": 0.115, "Molière": 0.111}, "formulas'_errors_in_%_of_r²SCAN's_area": {"ZBL": -1.4, "Kr–C": 3.4, "Molière": -0.3}, "nuclear_stopping": {"Li on Mn": {"energy_in_the_laboratory_eV": 3379, "eV_Å²": {"r²SCAN": 74.6, "ZBL": 73.6}}, "Mn on Li": {"energy_in_the_laboratory_eV": 26748, "eV_Å²": {"r²SCAN": 591.0, "ZBL": 583.0}}}}]}, "electronic_states": {"about": "In r²SCAN. The screening is the energy as a share of the bare nuclei's repulsion. The spin is the excess of electrons with one spin over those with the other, or 2S. Where S² is well over S(S + 1), the determinant mixes several spin states, and its spin needn't be the true ground state's. Other methods' spins are given where their lowest configuration's differs. A dipole is positive if the second atom's end is. The next configuration's energy is over the lowest's, and is given only where one that was run lies within 1 eV. It has to differ in its numbers of σ, π, δ or φ electrons, or of doubly filled orbitals.", "values": [{"distance_Å": 0.07, "screening": 0.611, "electrons": "13 σ, 12 π, 3 δ", "spin": 2, "S²": 2.0, "highest_filled_level_eV": -3.99, "dipole_D": 1.14, "starts_tried": 18}, {"distance_Å": 0.1, "screening": 0.515, "electrons": "13 σ, 12 π, 3 δ", "spin": 2, "S²": 2.0, "highest_filled_level_eV": -3.08, "dipole_D": 1.15, "starts_tried": 21}, {"distance_Å": 0.125, "screening": 0.453, "electrons": "13 σ, 12 π, 3 δ", "spin": 2, "S²": 2.0, "highest_filled_level_eV": -2.52, "dipole_D": 1.1, "next_configuration_eV": 0.22, "starts_tried": 21}, {"distance_Å": 0.15, "screening": 0.402, "electrons": "14 σ, 12 π, 2 δ", "spin": 2, "S²": 2.01, "highest_filled_level_eV": -4.91, "dipole_D": 1.82, "next_configuration_eV": 0.29, "starts_tried": 14}, {"distance_Å": 0.2, "screening": 0.318, "electrons": "14 σ, 12 π, 2 δ", "spin": 2, "S²": 2.01, "highest_filled_level_eV": -4.9, "dipole_D": 1.79, "next_configuration_eV": 0.84, "starts_tried": 14}, {"distance_Å": 0.25, "screening": 0.249, "electrons": "14 σ, 12 π, 2 δ", "spin": 2, "S²": 2.01, "highest_filled_level_eV": -4.9, "dipole_D": 1.78, "starts_tried": 14}, {"distance_Å": 0.3, "screening": 0.196, "electrons": "14 σ, 12 π, 2 δ", "spin": 2, "S²": 2.01, "highest_filled_level_eV": -4.93, "dipole_D": 1.85, "starts_tried": 14}, {"distance_Å": 0.35, "screening": 0.155, "electrons": "14 σ, 12 π, 2 δ", "spin": 2, "S²": 2.01, "highest_filled_level_eV": -5.05, "dipole_D": 1.99, "starts_tried": 13}, {"distance_Å": 0.4, "screening": 0.125, "electrons": "14 σ, 12 π, 2 δ", "spin": 2, "S²": 2.01, "highest_filled_level_eV": -5.27, "dipole_D": 2.18, "starts_tried": 13}, {"distance_Å": 0.45, "screening": 0.102, "electrons": "14 σ, 12 π, 2 δ", "spin": 0, "S²": 1.0, "highest_filled_level_eV": -5.27, "dipole_D": 2.33, "spin_in_other_methods": {"LDA": 2, "PBE0": 2, "ωB97M-V": 2, "Hartree–Fock": 2, "MP2": 2, "CCSD(T)": 2}, "starts_tried": 11}, {"distance_Å": 0.5, "screening": 0.0847, "electrons": "14 σ, 12 π, 2 δ", "spin": 0, "S²": 1.0, "highest_filled_level_eV": -4.92, "dipole_D": 2.49, "spin_in_other_methods": {"LDA": 2, "PBE0": 2, "ωB97M-V": 2, "Hartree–Fock": 2, "MP2": 2, "CCSD(T)": 2}, "starts_tried": 10}, {"distance_Å": 0.6, "screening": 0.0601, "electrons": "14 σ, 12 π, 2 δ", "spin": 0, "S²": 1.0, "highest_filled_level_eV": -4.61, "dipole_D": 2.66, "spin_in_other_methods": {"LDA": 2, "PBE0": 2, "ωB97M-V": 2, "Hartree–Fock": 2, "MP2": 2, "CCSD(T)": 2}, "starts_tried": 14}, {"distance_Å": 0.7, "screening": 0.0425, "electrons": "14 σ, 12 π, 2 δ", "spin": 0, "S²": 1.0, "highest_filled_level_eV": -4.6, "dipole_D": 2.61, "spin_in_other_methods": {"LDA": 2, "PBE0": 2, "ωB97M-V": 2, "Hartree–Fock": 2, "MP2": 2, "CCSD(T)": 2}, "starts_tried": 14}, {"distance_Å": 0.8, "screening": 0.0295, "electrons": "14 σ, 12 π, 2 δ", "spin": 0, "S²": 1.0, "highest_filled_level_eV": -4.7, "dipole_D": 2.37, "spin_in_other_methods": {"LDA": 2, "PBE0": 2, "ωB97M-V": 2, "Hartree–Fock": 2, "MP2": 2, "CCSD(T)": 2}, "starts_tried": 16}, {"distance_Å": 0.9, "screening": 0.0204, "electrons": "14 σ, 12 π, 2 δ", "spin": 0, "S²": 1.0, "highest_filled_level_eV": -4.82, "dipole_D": 2.02, "spin_in_other_methods": {"LDA": 2, "PBE0": 2, "ωB97M-V": 2, "Hartree–Fock": 2, "MP2": 2, "CCSD(T)": 2}, "starts_tried": 18}, {"distance_Å": 1.0, "screening": 0.0146, "electrons": "14 σ, 12 π, 2 δ", "spin": 2, "S²": 2.08, "highest_filled_level_eV": -4.37, "dipole_D": 1.64, "starts_tried": 21}, {"distance_Å": 1.1, "screening": 0.0108, "electrons": "14 σ, 12 π, 2 δ", "spin": 2, "S²": 2.21, "highest_filled_level_eV": -4.26, "dipole_D": 0.95, "spin_in_other_methods": {"Hartree–Fock": 4, "MP2": 4}, "next_configuration_eV": 0.62, "starts_tried": 23}, {"distance_Å": 1.2, "screening": 0.00859, "electrons": "14 σ, 12 π, 2 δ", "spin": 2, "S²": 2.43, "highest_filled_level_eV": -4.21, "dipole_D": 0.3, "spin_in_other_methods": {"Hartree–Fock": 4}, "next_configuration_eV": 0.14, "starts_tried": 24}, {"distance_Å": 1.3, "screening": 0.00675, "electrons": "15 σ, 11 π, 2 δ", "spin": 4, "S²": 6.2, "highest_filled_level_eV": -4.44, "dipole_D": -1.34, "spin_in_other_methods": {"LDA": 2, "MP2": 2}, "next_configuration_eV": 0.26, "starts_tried": 22}, {"distance_Å": 1.4, "screening": 0.00529, "electrons": "15 σ, 11 π, 2 δ", "spin": 4, "S²": 6.22, "highest_filled_level_eV": -4.32, "dipole_D": -1.44, "next_configuration_eV": 0.52, "starts_tried": 23}, {"distance_Å": 1.5, "screening": 0.00413, "electrons": "15 σ, 11 π, 2 δ", "spin": 4, "S²": 6.23, "highest_filled_level_eV": -4.04, "dipole_D": -1.62, "next_configuration_eV": 0.79, "starts_tried": 23}, {"distance_Å": 1.6, "screening": 0.00315, "electrons": "15 σ, 11 π, 2 δ", "spin": 4, "S²": 6.26, "highest_filled_level_eV": -3.71, "dipole_D": -1.77, "next_configuration_eV": 0.8, "starts_tried": 22}, {"distance_Å": 1.8, "screening": 0.0016, "electrons": "15 σ, 11 π, 2 δ", "spin": 4, "S²": 6.35, "highest_filled_level_eV": -3.16, "dipole_D": -1.86, "next_configuration_eV": 0.56, "starts_tried": 17}, {"distance_Å": 2.0, "screening": 0.000517, "electrons": "15 σ, 11 π, 2 δ", "spin": 4, "S²": 6.46, "highest_filled_level_eV": -2.78, "dipole_D": -1.88, "spin_in_other_methods": {"MP2": 6}, "next_configuration_eV": 0.42, "starts_tried": 17}, {"distance_Å": 2.2, "screening": -0.000158, "electrons": "15 σ, 11 π, 2 δ", "spin": 4, "S²": 6.56, "highest_filled_level_eV": -2.52, "dipole_D": -1.93, "spin_in_other_methods": {"Hartree–Fock": 6, "MP2": 6, "CCSD(T)": 6}, "next_configuration_eV": 0.31, "starts_tried": 20}, {"distance_Å": 2.4, "screening": -0.000488, "electrons": "15 σ, 11 π, 2 δ", "spin": 4, "S²": 6.65, "highest_filled_level_eV": -2.34, "dipole_D": -2.06, "spin_in_other_methods": {"PBE0": 6, "ωB97M-V": 6, "Hartree–Fock": 6, "MP2": 6, "CCSD(T)": 6}, "next_configuration_eV": 0.1, "starts_tried": 19}]}, "convergence_with_the_basis": [{"distance_Å": 0.15, "r²SCAN_eV": {"double_zeta": 2898.2, "triple_zeta": 2892.6, "quadruple_zeta": 2891.7}, "triple_over_quadruple_in_%": 0.0}, {"distance_Å": 0.4, "r²SCAN_eV": {"double_zeta": 338.6, "triple_zeta": 336.4, "quadruple_zeta": 336.2}, "triple_over_quadruple_in_%": 0.1}, {"distance_Å": 0.9, "r²SCAN_eV": {"double_zeta": 24.79, "triple_zeta": 24.53, "quadruple_zeta": 24.48}, "triple_over_quadruple_in_%": 0.2}, {"distance_Å": 1.5, "r²SCAN_eV": {"double_zeta": 3.041, "triple_zeta": 2.971, "quadruple_zeta": 2.959}, "triple_over_quadruple_in_%": 0.4}], "against_VASP": {"about": "How close VASP's PAW files can come. These are other runs than those above: r²SCAN without spin and with Fermi smearing of 0.3 eV, for the pair and its atoms, so that both codes treat spin and occupations alike. The values are free energies. VASP had its PBE-made files, a cubic box of 11 Å and the stated cutoff. Its error is against PySCF with all electrons, and includes those of its frozen cores, its overlapping spheres, its cutoff and its box, and that of PySCF's basis. The box's reached 3.5% in tests with Cs, at 3 eV. VASP's error is given as a percentage only where the all-electron repulsion is over 3 eV. A null is a run that didn't converge or finish, as VASP's may not where its spheres overlap far.", "values": [{"distance_Å": 0.5, "all_electrons_eV": 179.2, "VASP_eV": {"Li and Mn at 400 eV": 46.61, "Li_sv and Mn_pv at 500 eV": 158.5, "Li_AE_GW and Mn_sv_GW at 900 eV": 288.9}, "error_in_%": {"Li and Mn at 400 eV": -74.0, "Li_sv and Mn_pv at 500 eV": -11.6, "Li_AE_GW and Mn_sv_GW at 900 eV": 61.2}}, {"distance_Å": 0.6, "all_electrons_eV": 104.4, "VASP_eV": {"Li and Mn at 400 eV": 24.06, "Li_sv and Mn_pv at 500 eV": 50.66, "Li_AE_GW and Mn_sv_GW at 900 eV": 151.9}, "error_in_%": {"Li and Mn at 400 eV": -76.9, "Li_sv and Mn_pv at 500 eV": -51.5, "Li_AE_GW and Mn_sv_GW at 900 eV": 45.5}}, {"distance_Å": 0.7, "all_electrons_eV": 61.78, "VASP_eV": {"Li and Mn at 400 eV": 11.95, "Li_sv and Mn_pv at 500 eV": -9.941, "Li_AE_GW and Mn_sv_GW at 900 eV": 78.14}, "error_in_%": {"Li and Mn at 400 eV": -80.7, "Li_sv and Mn_pv at 500 eV": -116.1, "Li_AE_GW and Mn_sv_GW at 900 eV": 26.5}}, {"distance_Å": 0.8, "all_electrons_eV": 36.11, "VASP_eV": {"Li and Mn at 400 eV": 5.987, "Li_sv and Mn_pv at 500 eV": -32.82, "Li_AE_GW and Mn_sv_GW at 900 eV": 40.59}, "error_in_%": {"Li and Mn at 400 eV": -83.4, "Li_sv and Mn_pv at 500 eV": -190.9, "Li_AE_GW and Mn_sv_GW at 900 eV": 12.4}}, {"distance_Å": 0.9, "all_electrons_eV": 20.84, "VASP_eV": {"Li and Mn at 400 eV": 3.477, "Li_sv and Mn_pv at 500 eV": -24.84, "Li_AE_GW and Mn_sv_GW at 900 eV": 22.11}, "error_in_%": {"Li and Mn at 400 eV": -83.3, "Li_sv and Mn_pv at 500 eV": -219.2, "Li_AE_GW and Mn_sv_GW at 900 eV": 6.1}}, {"distance_Å": 1.0, "all_electrons_eV": 12.01, "VASP_eV": {"Li and Mn at 400 eV": 2.595, "Li_sv and Mn_pv at 500 eV": -7.361, "Li_AE_GW and Mn_sv_GW at 900 eV": 12.52}, "error_in_%": {"Li and Mn at 400 eV": -78.4, "Li_sv and Mn_pv at 500 eV": -161.3, "Li_AE_GW and Mn_sv_GW at 900 eV": 4.2}}, {"distance_Å": 1.1, "all_electrons_eV": 7.01, "VASP_eV": {"Li and Mn at 400 eV": 2.226, "Li_sv and Mn_pv at 500 eV": 2.541, "Li_AE_GW and Mn_sv_GW at 900 eV": 7.289}, "error_in_%": {"Li and Mn at 400 eV": -68.2, "Li_sv and Mn_pv at 500 eV": -63.8, "Li_AE_GW and Mn_sv_GW at 900 eV": 4.0}}, {"distance_Å": 1.2, "all_electrons_eV": 4.199, "VASP_eV": {"Li and Mn at 400 eV": 1.899, "Li_sv and Mn_pv at 500 eV": 3.688, "Li_AE_GW and Mn_sv_GW at 900 eV": 4.392}, "error_in_%": {"Li and Mn at 400 eV": -54.8, "Li_sv and Mn_pv at 500 eV": -12.2, "Li_AE_GW and Mn_sv_GW at 900 eV": 4.6}}, {"distance_Å": 1.3, "all_electrons_eV": 2.595, "VASP_eV": {"Li and Mn at 400 eV": 1.524, "Li_sv and Mn_pv at 500 eV": 2.633, "Li_AE_GW and Mn_sv_GW at 900 eV": 2.724}}, {"distance_Å": 1.4, "all_electrons_eV": 1.612, "VASP_eV": {"Li and Mn at 400 eV": 1.111, "Li_sv and Mn_pv at 500 eV": 1.716, "Li_AE_GW and Mn_sv_GW at 900 eV": 1.693}}, {"distance_Å": 1.5, "all_electrons_eV": 0.909, "VASP_eV": {"Li and Mn at 400 eV": 0.677, "Li_sv and Mn_pv at 500 eV": 0.995, "Li_AE_GW and Mn_sv_GW at 900 eV": 0.957}}, {"distance_Å": 1.6, "all_electrons_eV": 0.321, "VASP_eV": {"Li and Mn at 400 eV": 0.219, "Li_sv and Mn_pv at 500 eV": 0.381, "Li_AE_GW and Mn_sv_GW at 900 eV": 0.354}}]}, "notes_on_the_results": {"doubts": ["At 1.3, 1.4, 1.5, 1.6 Å a coupled-cluster amplitude is over 0.25, so one determinant describes the pair poorly, and MP2 and CCSD(T) are less sure there."]}, "run_times": ["a free atom's levels in PySCF, in r²SCAN and then Hartree–Fock, to choose its frozen core, 2 runs (1 atoms): 3 to 7 s each on 16 vCPUs (AMD EPYC).", "all-electron runs of a free atom in PySCF: a search of its configurations in r²SCAN, and then LDA, PBE0, ωB97M-V, Hartree–Fock, MP2 and CCSD(T), 2 runs (1 atoms): 7 to 100 s each on 16 vCPUs (AMD EPYC, Intel Xeon).", "all-electron runs of the pair at each distance in PySCF: a search of its configurations in r²SCAN, and then LDA, PBE0, ωB97M-V, Hartree–Fock, MP2 and CCSD(T) (2 atoms): 2,831 s on 16 vCPUs (AMD EPYC).", "a search of the pair's configurations, in all-electron Hartree–Fock in PySCF (2 atoms): 274 s on 16 vCPUs (AMD EPYC).", "all-electron runs of a free atom in PySCF, from each high-spin filling of its s and d orbitals: r²SCAN, LDA, PBE0, ωB97M-V, Hartree–Fock, MP2 and CCSD(T) (1 atoms): 86 s on 16 vCPUs (AMD EPYC).", "all-electron r²SCAN single points without spin in PySCF, of the pair and its atoms (2 atoms): 46 s on 16 vCPUs (AMD EPYC)."]}